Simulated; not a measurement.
{"formula": "Ac3Al2MoO9", "space_group": "P-3m1", "property": "magnetic ground state among collinear orders", "method": {"name": "r²SCAN+U (U = 2.7 eV on Mo)", "program": "dft", "known_error": "On oxides and halides with a U in our tests, it told rightly whether a magnet has a net moment or is an antiferromagnet in 158 of 184, missed measured ordered moments by 0.3 μB on average, and gave an order to 10 of 11 that really have none."}, "notes": ["The moments are spins alone, and a site's is that within a sphere whose radius is about 0.4 of its atom's shortest bond. That holds only a third to three quarters of a 4d or 5d ion's spin.", "A label such as O2 counts that element's sites, in the structure's order.", "The values with spin–orbit coupling rest on a further run, with no atom moved and the spins started along c. All the others leave it out.", "The gap in r²SCAN+U may be too narrow, but a U on Mo or W can also open a gap in a crystal that is really a metal."], "caution": "Some of these results are doubtful; see the notes after them.", "structure": {"cell": {"a": 5.563, "c": 6.866}, "sites": [["Al", "2d", "1/3", "2/3", 0.16], ["Ac", "1a", 0, 0, 0], ["Ac", "2d", "1/3", "2/3", 0.6725], ["Mo", "1b", 0, 0, 0.5], ["O", "3e", 0.5, 0, 0], ["O", "6i", 0.1741, 0.8259, 0.3198]], "relaxed_in": "r²SCAN+U (U = 2.7 eV on Mo)", "starting_structure": "a calculated one from the Alexandria database"}, "values": {"magnetic_order": "antiferromagnetic", "kind_of_order_is_decided_in_this_method": true, "net_moment_μB_per_formula_unit": 0.0, "site_moments_μB": {"Mo": [1.63, -1.63], "O2": [0.04, -0.04]}, "with_spin_orbit": {"sizes_of_spin_moments_μB": {"Mo": 1.63}}, "without_it_on_the_same_k_points": {"sizes_of_spin_moments_μB": {"Mo": 1.63}}, "list_of_orders": [{"order": "the ground state's order (spins opposed in 2/3 of the Mo–Mo pairs at 5.56 Å and all at 6.87 Å)", "energy_meV_per_magnetic_atom": -12.0}, {"order": "spins opposed in 2/3 of the Mo–Mo pairs at 5.56 Å and none at 6.87 Å", "energy_meV_per_magnetic_atom": -11.9}, {"order": "spins opposed in none of the Mo–Mo pairs at 5.56 Å and all at 6.87 Å", "energy_meV_per_magnetic_atom": -0.9}, {"order": "parallel spins", "energy_meV_per_magnetic_atom": 0}]}, "ground_state": {"method": "r²SCAN+U", "program": "dft", "energy_above_hull_meV_per_atom": 26}, "notes_on_the_results": {"notes": ["By their coarse meshes of k-points, the list's energies can be several meV off.", "Spins are opposed in 2/3 of the Mo–Mo pairs at 5.56 Å and in all at 6.87 Å. The spins form alternating (011) layers, 3.9 Å apart.", "This is the lowest state found from five collinear starts. The list's distances and energies, per Mo, are from rougher runs with fewer k-points, on the structure relaxed from parallel spins. With the full k-points, and relaxed only where that promised a gain, this state lies 11.9 meV per Mo below parallel spins. Relaxing this order promised next to no gain, so its structure is the one to which the parallel start relaxed. The list leaves out the state without moments, which lies at +2387.", "By our own fit to the orders' energies, the Mo–Mo pairs at 5.56 Å favour opposed spins, yet this order has 1/3 of them parallel. So a non-collinear order, which this search leaves out, is likely to be lower."]}}